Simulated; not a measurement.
{"formula": "Ir", "space_group": "Fm-3m", "property": "the elastic constants, and the bulk, shear and Young's moduli", "method": {"name": "small strains, starting from the crystal as relaxed in r²SCAN+rVV10", "program": "our DFT code", "run_in": "r²SCAN+rVV10", "as_run": ["Our DFT code strained the relaxed crystal, in r²SCAN+rVV10."], "in_general": "The cell is strained slightly along each independent direction, its atoms are relaxed, and the elastic constants are read from the stresses, in the ground state's own method and magnetic order. The moduli are Hill's means for a dense polycrystal at 0 K. They say how a perfect crystal gives at first, and nothing of when it yields or breaks. Our DFT code, VASP or ABINIT gives the forces and stresses, and our own scripts fit the constants to them. Outside our DFT code they also relax the atoms, and they correct VASP's stress for its cutoff."}, "notes": ["Our DFT code strained the relaxed crystal, in r²SCAN+rVV10."], "values": {"bulk_modulus_in_GPa": 392, "shear_modulus_in_GPa": 247, "Young's_modulus_in_GPa": 613}, "structure": {"cell": {"a": 3.833}, "sites": [["Ir", "4a", 0, 0, 0]], "relaxed_in": "r²SCAN+rVV10", "starting_structure": "a measured one from the Crystallography Open Database"}, "notes_on_the_results": {"notes": ["Elastic constants in GPa (atoms relaxed under strains of about 2%): C₁₁ = 655, C₁₂ = 261, C₄₄ = 288.", "A polycrystal, by Hill's mean: bulk modulus 392 GPa, shear modulus 247 GPa, Young's modulus 613 GPa, Poisson's ratio 0.24."]}, "run_times": {"this_calculation": ["Our DFT code, r²SCAN+rVV10 relaxation in a fixed cell for the elastic constants, 2 runs (1 atom, 30×30×30 k-mesh, 1 step): 7 to 8 s each on 16 vCPUs (AMD EPYC)."]}}